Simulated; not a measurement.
{"material": "amorphous Ga₀.₆Lu₀.₄O₁.₅ on 4H-SiC", "family": "amorphous insulators on GaN and silicon carbide", "design": {"channel": "4H-SiC", "host": "Ga", "guest": "Lu", "share": 0.4, "nitrogen": 0}, "what": "one cell of amorphous Ga₀.₆Lu₀.₄O₁.₅", "formula": "Ga28Lu18O69", "method": "Quenched from the melt with the learned potential PET-MAD, which also gave the vibrations, and relaxed with its cell in r²SCAN (our DFT code). The gap with vibrations is from one snapshot, so its difference from the gap at rest is noisy. A gap is at Γ. It passes over one filled level for every 20 anions, and up to as many empty ones that are spread over fewer than ten atoms. The optical permittivity is from r²SCAN in VASP.", "check_against_measurements": {"summary": "Barriers for holes were compared with 18 photoemission values from three groups, mostly of simple oxides on GaN. A change of insulator within one group's values was 0.63 eV off, against 1.03 eV for predicting no change, but among the metal oxides alone it was hardly better than predicting no change. Barriers for electrons failed the same check (1.6 eV off, no better than no change), and oxynitrides, the interface's own dipole and the other properties are unchecked.", "properties": {"barrier for holes": {"bar": "missed, with an error in a change of 0.63 eV, where 0.5 was allowed and predicting no change gives 1.03", "least_change_taken_as_resolved": "0.65 eV"}}, "failed": {"barrier for electrons": "an error in a change of 1.63 eV, against a bar of 0.50 and 1.60 for predicting no change"}}, "known_limit": "Against 12 measured cases on GaN and SiC, ten of this method's conduction edges were within about 0.8 eV, as often high as low. MgO's was about 3 eV too low, and that of an oxide of Al and Ti 1.5 eV too high. So a change in the barrier for electrons between insulators was no better than predicting none.", "caveats": ["By our own rule, a cell is partly crystallised if its cations' strongest Bragg peak is over half a perfect crystal's. Glassy ones have 0.15 to 0.4 of it, and some lie between.", "The hybrid's gaps of these glasses can miss those of real films by about 2 eV either way. Silica's is 9.9 eV against a measured 8.9 (Afanas'ev and Stesmans, 2000), and MgO's barriers on GaN are 2.3 eV for holes and 0.1 for electrons, against a measured 1.2 and 2.8 (Supardan and colleagues, 2019)."], "quench_ps": 14.7, "partly_crystallised": false, "density_g_cm3": 6.946, "optical_permittivity_zz": 3.525, "gap_ev": {"r2scan": 3.157, "hse06": 4.314, "dielectric_dependent_pbe0": 5.384, "dielectric_dependent_pbe0_with_vibrations": 5.124}, "cations": {"Ga": {"anions_around": 4.429, "median_bond_angstrom": 1.875}, "Lu": {"anions_around": 6.722, "median_bond_angstrom": 2.26}}, "largest_force_left_ev_angstrom": 0.028, "structure_from_learned_potential": {"lattice_angstrom": [[11.406, 0.0, 0.0], [0.0, 11.406, 0.0], [0.0, 0.0, 11.406]], "sites_fractional": [["O", 0.9165, 0.6364, 0.9303], ["Ga", 0.4973, 0.4114, 0.4821], ["O", 0.8685, 0.9308, 0.2935], ["O", 0.4296, 0.2613, 0.7818], ["Ga", 0.9807, 0.3174, 0.969], ["O", 0.5816, 0.3885, 0.9673], ["Lu", 0.0125, 0.0614, 0.004], ["Lu", 0.69, 0.474, 0.6721], ["Ga", 0.3405, 0.6618, 0.8921], ["O", 0.6449, 0.5813, 0.0855], ["O", 0.5014, 0.4577, 0.6335], ["Ga", 0.5453, 0.9845, 0.9358], ["O", 0.4864, 0.9152, 0.6408], ["Lu", 0.5262, 0.1189, 0.1774], ["O", 0.8344, 0.3915, 0.9823], ["Lu", 0.3822, 0.0765, 0.6913], ["Ga", 0.9455, 0.4194, 0.2257], ["Ga", 0.6235, 0.6384, 0.4257], ["O", 0.7786, 0.3724, 0.5124], ["Lu", 0.1087, 0.2614, 0.7511], ["O", 0.6617, 0.7224, 0.2935], ["O", 0.367, 0.1312, 0.2737], ["O", 0.6914, 0.5747, 0.8384], ["O", 0.9042, 0.7368, 0.1678], ["O", 0.234, 0.0336, 0.0996], ["Lu", 0.0524, 0.75, 0.9939], ["O", 0.2345, 0.9502, 0.6653], ["O", 0.0879, 0.5993, 0.5605], ["Lu", 0.0838, 0.5663, 0.7499], ["O", 0.3614, 0.3912, 0.3932], ["O", 0.8451, 0.1358, 0.4141], ["Lu", 0.9105, 0.511, 0.5129], ["O", 0.092, 0.7608, 0.348], ["O", 0.0349, 0.4756, 0.3509], ["O", 0.6334, 0.8857, 0.8521], ["O", 0.1243, 0.9809, 0.8727], ["O", 0.0542, 0.1376, 0.1969], ["Ga", 0.208, 0.841, 0.7776], ["Lu", 0.1568, 0.0757, 0.5353], ["O", 0.1239, 0.6302, 0.1379], ["O", 0.2289, 0.4299, 0.6866], ["Ga", 0.8475, 0.8981, 0.1137], ["Ga", 0.3827, 0.4115, 0.7388], ["O", 0.1994, 0.2379, 0.4314], ["Ga", 0.9357, 0.788, 0.3187], ["Ga", 0.3437, 0.9818, 0.3568], ["Lu", 0.241, 0.2258, 0.1187], ["O", 0.4318, 0.6285, 0.2438], ["O", 0.3956, 0.0108, 0.8717], ["O", 0.6016, 0.4811, 0.3868], ["O", 0.7604, 0.3115, 0.7422], ["Ga", 0.559, 0.55, 0.9414], ["O", 0.0147, 0.1134, 0.6591], ["O", 0.4088, 0.2045, 0.0454], ["Ga", 0.4002, 0.7862, 0.6062], ["Ga", 0.7585, 0.1805, 0.8361], ["O", 0.6354, 0.0758, 0.3271], ["O", 0.0508, 0.3922, 0.1037], ["O", 0.841, 0.0624, 0.1128], ["O", 0.7151, 0.8049, 0.0771], ["Ga", 0.113, 0.6114, 0.2942], ["Ga", 0.8326, 0.7657, 0.5604], ["O", 0.4731, 0.6913, 0.9808], ["Ga", 0.3638, 0.713, 0.3728], ["Ga", 0.4987, 0.2596, 0.926], ["O", 0.0176, 0.3502, 0.5858], ["O", 0.1801, 0.9802, 0.3637], ["O", 0.7353, 0.8885, 0.5067], ["O", 0.9047, 0.8905, 0.9397], ["Lu", 0.9678, 0.9366, 0.7424], ["O", 0.8855, 0.5367, 0.7008], ["Lu", 0.177, 0.4131, 0.4959], ["O", 0.2514, 0.5777, 0.3675], ["Ga", 0.1146, 0.7558, 0.5142], ["Ga", 0.2697, 0.9686, 0.9608], ["O", 0.5166, 0.9529, 0.0881], ["Lu", 0.6836, 0.2669, 0.3731], ["O", 0.5996, 0.2855, 0.2111], ["O", 0.3219, 0.7231, 0.7365], ["O", 0.8184, 0.5148, 0.2259], ["Ga", 0.3561, 0.492, 0.2637], ["O", 0.0393, 0.9019, 0.1194], ["Ga", 0.3627, 0.214, 0.4183], ["Ga", 0.8982, 0.1376, 0.2476], ["O", 0.7799, 0.0752, 0.7088], ["Ga", 0.7532, 0.993, 0.3904], ["O", 0.0686, 0.7602, 0.7842], ["Ga", 0.1696, 0.5, 0.0568], ["O", 0.1274, 0.2248, 0.959], ["O", 0.8144, 0.8146, 0.7156], ["O", 0.9103, 0.1792, 0.897], ["O", 0.6191, 0.1386, 0.916], ["Ga", 0.1271, 0.9889, 0.218], ["O", 0.2508, 0.8065, 0.9428], ["O", 0.4791, 0.6908, 0.4911], ["Lu", 0.8683, 0.2247, 0.5977], ["O", 0.9982, 0.8565, 0.566], ["O", 0.275, 0.7857, 0.4976], ["O", 0.4169, 0.5176, 0.8549], ["O", 0.3595, 0.0636, 0.4951], ["Lu", 0.7014, 0.4023, 0.1143], ["O", 0.1906, 0.5823, 0.9197], ["O", 0.4053, 0.8523, 0.2918], ["Ga", 0.8576, 0.501, 0.8633], ["O", 0.7202, 0.6302, 0.5582], ["O", 0.5177, 0.25, 0.4755], ["Ga", 0.7595, 0.659, 0.1763], ["O", 0.2433, 0.1889, 0.6585], ["O", 0.2848, 0.4189, 0.1402], ["O", 0.8887, 0.6852, 0.4307], ["Lu", 0.7648, 0.7564, 0.8939], ["O", 0.0198, 0.4132, 0.8433], ["Lu", 0.6664, 0.9324, 0.6767], ["Lu", 0.53, 0.7691, 0.1481], ["O", 0.8463, 0.2915, 0.2355]]}, "structure_after_r2scan": {"lattice_angstrom": [[11.456, -0.23, 0.112], [-0.23, 11.233, -0.004], [0.112, -0.004, 11.535]], "sites_fractional": [["O", 0.9135, 0.6271, 0.9237], ["Ga", 0.4991, 0.4138, 0.4799], ["O", 0.8719, 0.9249, 0.2957], ["O", 0.4296, 0.2592, 0.7817], ["Ga", 0.9787, 0.3186, 0.9691], ["O", 0.5745, 0.3899, 0.9718], ["Lu", 0.0129, 0.0602, 0.9985], ["Lu", 0.6843, 0.4863, 0.6689], ["Ga", 0.3421, 0.6589, 0.8912], ["O", 0.6398, 0.5828, 0.0875], ["O", 0.4977, 0.4568, 0.6313], ["Ga", 0.5486, 0.9855, 0.9316], ["O", 0.4887, 0.9205, 0.6397], ["Lu", 0.5206, 0.116, 0.1784], ["O", 0.8321, 0.3824, 0.989], ["Lu", 0.3801, 0.0788, 0.689], ["Ga", 0.9387, 0.4234, 0.2226], ["Ga", 0.6274, 0.6488, 0.4292], ["O", 0.7754, 0.3678, 0.5203], ["Lu", 0.1021, 0.2571, 0.7498], ["O", 0.6663, 0.7309, 0.2951], ["O", 0.3639, 0.1297, 0.277], ["O", 0.6864, 0.5782, 0.8377], ["O", 0.9059, 0.7293, 0.1715], ["O", 0.238, 0.0298, 0.1031], ["Lu", 0.0502, 0.7433, 0.9925], ["O", 0.2262, 0.9456, 0.6662], ["O", 0.0953, 0.5966, 0.5587], ["Lu", 0.0803, 0.5652, 0.748], ["O", 0.364, 0.3935, 0.3923], ["O", 0.8469, 0.1341, 0.4133], ["Lu", 0.9168, 0.5037, 0.5137], ["O", 0.0874, 0.7566, 0.3492], ["O", 0.0316, 0.4751, 0.3463], ["O", 0.6389, 0.887, 0.8517], ["O", 0.1357, 0.9842, 0.8769], ["O", 0.0602, 0.1387, 0.1978], ["Ga", 0.2209, 0.837, 0.7813], ["Lu", 0.1529, 0.0694, 0.536], ["O", 0.1311, 0.6346, 0.1355], ["O", 0.2279, 0.4276, 0.686], ["Ga", 0.8562, 0.8941, 0.1209], ["Ga", 0.3794, 0.4089, 0.7375], ["O", 0.1993, 0.2364, 0.4387], ["Ga", 0.9313, 0.7781, 0.323], ["Ga", 0.3367, 0.977, 0.3595], ["Lu", 0.2381, 0.2248, 0.1169], ["O", 0.4381, 0.6277, 0.2445], ["O", 0.4007, 0.0084, 0.8676], ["O", 0.6121, 0.4874, 0.3947], ["O", 0.7685, 0.3464, 0.7671], ["Ga", 0.556, 0.5508, 0.942], ["O", 0.007, 0.1061, 0.6584], ["O", 0.4063, 0.2002, 0.0461], ["Ga", 0.4041, 0.7861, 0.6019], ["Ga", 0.7573, 0.1995, 0.8396], ["O", 0.6388, 0.0718, 0.3217], ["O", 0.0448, 0.3974, 0.1017], ["O", 0.849, 0.06, 0.1148], ["O", 0.7225, 0.8051, 0.0768], ["Ga", 0.1157, 0.6109, 0.2895], ["Ga", 0.8335, 0.7677, 0.5669], ["O", 0.4713, 0.6897, 0.9823], ["Ga", 0.3682, 0.7131, 0.37], ["Ga", 0.495, 0.257, 0.9248], ["O", 0.0177, 0.3486, 0.5841], ["O", 0.1738, 0.9774, 0.3627], ["O", 0.7422, 0.8935, 0.5112], ["O", 0.9157, 0.8865, 0.9354], ["Lu", 0.9906, 0.9238, 0.745], ["O", 0.8862, 0.5482, 0.6924], ["Lu", 0.1805, 0.4162, 0.4975], ["O", 0.2509, 0.5774, 0.3626], ["Ga", 0.1195, 0.7553, 0.5105], ["Ga", 0.276, 0.9693, 0.9644], ["O", 0.5169, 0.9515, 0.0819], ["Lu", 0.6845, 0.2647, 0.3729], ["O", 0.5949, 0.2855, 0.2178], ["O", 0.3292, 0.7215, 0.7353], ["O", 0.8104, 0.5121, 0.2259], ["Ga", 0.3557, 0.4905, 0.2622], ["O", 0.0376, 0.9014, 0.116], ["Ga", 0.3606, 0.2136, 0.4183], ["Ga", 0.9033, 0.1387, 0.2474], ["O", 0.7448, 0.112, 0.699], ["Ga", 0.7516, 0.9871, 0.3856], ["O", 0.0775, 0.756, 0.7872], ["Ga", 0.1714, 0.5006, 0.0567], ["O", 0.1251, 0.2302, 0.9607], ["O", 0.8215, 0.8285, 0.7178], ["O", 0.9103, 0.1757, 0.8898], ["O", 0.62, 0.1458, 0.9218], ["Ga", 0.1252, 0.9867, 0.2175], ["O", 0.2548, 0.8041, 0.9422], ["O", 0.478, 0.6925, 0.4872], ["Lu", 0.8677, 0.2174, 0.5887], ["O", 0.0054, 0.8524, 0.5657], ["O", 0.28, 0.7895, 0.4937], ["O", 0.4149, 0.5142, 0.8544], ["O", 0.3528, 0.0611, 0.4962], ["Lu", 0.6953, 0.4011, 0.1128], ["O", 0.1897, 0.5771, 0.9173], ["O", 0.4051, 0.8546, 0.2881], ["Ga", 0.8486, 0.4843, 0.8538], ["O", 0.7028, 0.6513, 0.5716], ["O", 0.515, 0.2502, 0.473], ["Ga", 0.7558, 0.6574, 0.1774], ["O", 0.2389, 0.1848, 0.6625], ["O", 0.2816, 0.419, 0.1403], ["O", 0.8803, 0.6785, 0.4383], ["Lu", 0.7694, 0.7568, 0.8923], ["O", 0.0114, 0.4091, 0.837], ["Lu", 0.6688, 0.9403, 0.6779], ["Lu", 0.5348, 0.7692, 0.1449], ["O", 0.8439, 0.2881, 0.2382]]}, "run_times": ["r²SCAN and HSE06 on the channel's crystal in our DFT code (8 atoms): 8 s on 16 vCPUs (Intel Xeon).", "melt, quench and vibrations of the glass with PET-MAD, 6 runs (115 atoms): 1,586 to 1,708 s each on 4 vCPUs (AMD EPYC, Intel Xeon).", "r²SCAN relaxation of the glass in our DFT code, 6 runs (115 atoms): 341 to 1,049 s each on 16 vCPUs (Intel Xeon).", "levels of the glass in our DFT code, once with HSE06 and twice with dielectric-dependent PBE0, 6 runs (115 atoms): 651 to 1,281 s each on 16 vCPUs (Intel Xeon).", "melt and quench of the insulator on the channel with PET-MAD, 10 runs (285 atoms): 728 to 1,676 s each on 16 vCPUs (AMD EPYC, Intel Xeon).", "r²SCAN relaxation of the stack in our DFT code, 10 runs (381 atoms): 230 to 863 s each on 16 vCPUs (Intel Xeon)."]}